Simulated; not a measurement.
{"formula": "NiMn2O8", "space_group": "P-3", "property": "phonon spectrum", "method": {"name": "harmonic phonons by finite displacements in r²SCAN+U+rVV10", "program": "The DFT code for the forces and phonopy 4.13 for the interpolation, with our own scripts for the force constants and sums", "known_error": "In our tests of r²SCAN on magnetic insulators, mostly with a U, the highest optical frequency at Γ, without any longitudinal shift, was typically 1% from the measured one and at worst 35% (17 crystals), and the entropy, which lacks the spins' part, up to 22% too low (4)."}, "notes": ["The force constants are from frozen waves at 4 distinct wavevectors, on a superlattice that is at least 9 Å across.", "The LO–TO splitting is from Born charges and ε∞ found by perturbation theory with PBEsol+U, on the crystal as relaxed in PBEsol+U, with a U of 3.9 eV on Mn and 6.2 eV on Ni, so the longitudinal modes and the highest frequency are less sure than the rest.", "The optical frequencies at Γ are without the shift of the longitudinal modes.", "The sums over the modes are given whether or not the crystal survives to each temperature, and leave out anharmonicity, thermal expansion and the spins' part.", "An instability between the calculated wavevectors could be missed, as could a weak one to a uniform strain.", "The Debye temperature is that of a Debye spectrum with the same mean frequency, and can lie far from the usual one, which rests on the sound waves.", "The dispersion's lines are in the reciprocal axes of the conventional cell, and run from Γ up to the wave that doubles the primitive cell. A point with * is interpolated, which is least sure for the lowest branches, and can make a real mode imaginary. At ζ = 0 the longitudinal modes have their shift for that direction. On a superlattice under 10 Å across, a low mode with * can be off by half or more, as one was in our test of HfVGe.", "The remaining notes are on the crystal's structure and ground state.", "In our tests on oxides of divalent Mn or Ni, the gap in r²SCAN with a U was mostly too narrow, by up to 1.8 eV.", "r²SCAN+U+rVV10 can choose the wrong magnetic order, or give one to a crystal that really has none."], "caution": "Some of these results are doubtful; see the notes after them.", "values": {"has_imaginary_modes": false, "highest_frequency_cm-1": 1064, "optical_frequencies_at_gamma_cm-1": [93, 93, 137, 137, 150, 170, 170, 190, 242, 242, 282, 321, 379, 379, 386, 386, 408, 411, 435, 435, 454, 454, 909, 910, 915, 915, 921, 921, 1030, 1049], "highest_longitudinal_frequency_at_gamma_cm-1": 1063, "frequencies_at_zone_boundary_cm-1": {"A": [45, 45, 57, 87, 87, 143, 147, 147, 152, 152, 193, 248, 248, 276, 328, 380, 380, 385, 385, 408, 414, 429, 429, 458, 458, 910, 914, 914, 914, 922, 922, 1048, 1064], "L": [66, 87, 98, 105, 124, 135, 142, 160, 173, 173, 178, 233, 243, 243, 319, 369, 377, 383, 388, 404, 409, 432, 451, 455, 457, 904, 910, 921, 930, 941, 973, 1036, 1039], "M": [75, 96, 96, 114, 118, 127, 139, 163, 171, 171, 176, 240, 240, 243, 322, 367, 378, 382, 388, 406, 408, 428, 454, 454, 458, 903, 911, 922, 930, 943, 977, 1033, 1039]}, "dispersion_cm-1": {"(ζ, 0, 0)": {"ζ = 0": [0, 0, 0, 93, 93, 137, 138, 150, 170, 170, 190, 242, 262, 282, 321, 379, 381, 386, 386, 409, 411, 435, 435, 454, 460, 909, 910, 915, 915, 921, 986, 1030, 1049], "ζ = 1/4*": [44, 51, 80, 104, 118, 134, 137, 141, 161, 172, 203, 223, 243, 292, 310, 373, 379, 385, 388, 406, 408, 432, 444, 455, 459, 904, 909, 918, 926, 932, 983, 1031, 1045], "ζ = 1/2": [75, 96, 96, 114, 118, 127, 139, 163, 171, 171, 176, 240, 240, 243, 322, 367, 378, 382, 388, 406, 408, 428, 454, 454, 458, 903, 911, 922, 930, 943, 977, 1033, 1039]}, "(ζ, ζ, 0)": {"ζ = 0": [0, 0, 0, 93, 93, 137, 138, 150, 170, 170, 190, 242, 262, 282, 321, 379, 381, 386, 386, 409, 411, 435, 435, 454, 460, 909, 910, 915, 915, 921, 986, 1030, 1049], "ζ = 1/3*": [64, 107, 107, 120, 120, 138, 149, 149, 150, 190, 191, 191, 244, 286, 286, 374, 376, 376, 393, 406, 406, 444, 444, 447, 462, 908, 908, 932, 932, 938, 974, 1036, 1036], "ζ = 1/2": [75, 96, 96, 114, 118, 127, 139, 163, 171, 171, 176, 240, 240, 243, 322, 367, 378, 382, 388, 406, 408, 428, 454, 454, 458, 903, 911, 922, 930, 943, 977, 1033, 1039]}, "(0, 0, ζ)": {"ζ = 0": [0, 0, 0, 93, 93, 137, 137, 150, 170, 170, 193, 242, 242, 282, 328, 379, 379, 386, 386, 409, 413, 435, 435, 454, 454, 909, 915, 915, 918, 921, 921, 1049, 1063], "ζ = 1/4*": [30, 30, 38, 91, 91, 140, 140, 147, 163, 163, 193, 245, 245, 279, 328, 379, 379, 386, 386, 408, 413, 432, 432, 456, 456, 909, 915, 915, 916, 922, 922, 1048, 1064], "ζ = 1/2": [45, 45, 57, 87, 87, 143, 147, 147, 152, 152, 193, 248, 248, 276, 328, 380, 380, 385, 385, 408, 414, 429, 429, 458, 458, 910, 914, 914, 914, 922, 922, 1048, 1064]}}, "density_of_states": {"bin_width_cm-1": 100, "percent_of_modes": [8, 24, 10, 15, 18, 0, 0, 0, 0, 18, 6]}, "mean_frequency_cm-1": 431, "mean_frequency_by_element_cm-1": {"Ni": 221, "Mn": 447, "O": 453}, "debye_temperature_of_the_mean_frequency_K": 827, "widest_gap_cm-1": 441, "branch_groups": [{"branches": 15, "range_cm-1": [0, 328], "kinetic_energy_percent": {"O": 61, "Mn": 20, "Ni": 18}}, {"branches": 4, "range_cm-1": [367, 393], "kinetic_energy_percent": {"O": 93}}, {"branches": 2, "range_cm-1": [401, 414], "kinetic_energy_percent": {"O": 85, "Mn": 14}}, {"branches": 4, "range_cm-1": [428, 462], "kinetic_energy_percent": {"O": 80, "Mn": 16}}, {"branches": 6, "range_cm-1": [903, 986], "kinetic_energy_percent": {"O": 79, "Mn": 21}}, {"branches": 2, "range_cm-1": [1030, 1064], "kinetic_energy_percent": {"O": 72, "Mn": 28}}], "zero_point_energy_meV_per_atom": 80.2, "vibrational_free_energy_meV_per_atom": {"50 K": 80, "100 K": 78, "200 K": 68, "298 K": 51, "600 K": -33, "1000 K": -198}, "vibrational_entropy_J_per_K_mol_atoms": {"50 K": 1.7, "100 K": 5.6, "200 K": 13.2, "298 K": 19.5, "600 K": 33.5, "1000 K": 45.3}, "isochoric_heat_capacity_J_per_K_mol_atoms": {"50 K": 3.4, "100 K": 8.1, "200 K": 14.1, "298 K": 17.5, "600 K": 22.1, "1000 K": 23.8}, "isochoric_specific_heat_at_298_K_J_per_g_K": 0.648, "mean_on_site_force_constant_N_per_m": {"Ni": 203, "Mn": 1082, "O": 288}, "rms_displacement_along_one_axis_at_298_K_Å": {"Ni": 0.098, "Mn": 0.098, "O": 0.128}, "rms_displacement_along_one_axis_at_0_K_Å": {"Ni": 0.043, "Mn": 0.041, "O": 0.066}, "rms_displacement_by_axis_at_298_K_Å": {"Ni": {"c": 0.114, "perpendicular to c": 0.09}, "Mn": {"c": 0.105, "perpendicular to c": 0.094}, "O": {"c": 0.137, "perpendicular to c": 0.123}}}, "structure": {"cell": {"a": 4.933, "c": 6.793}, "sites": [["Ni", "1a", 0, 0, 0], ["Mn", "2d", "1/3", "2/3", 0.2518], ["O", "2d", "1/3", "2/3", 0.482], ["O", "6g", 0.0417, 0.3446, 0.1724]], "relaxed_in": "r²SCAN+U+rVV10 (U = 2.4 eV on Ni and 1.7 eV on Mn)", "starting_structure": "a guess, made by putting other elements into another crystal's structure, and relaxing or resizing it with learned potentials"}, "ground_state": {"method": "r²SCAN+U+rVV10", "program": "dft", "energy_above_hull_meV_per_atom": 381, "magnetic_order": "ferromagnetic", "kind_of_order_is_decided_in_this_method": false}, "notes_on_the_results": {"notes": ["The zone's boundary is listed only where a wave doubles the cell. The softest mode there has 43% of its kinetic energy on O, 36% on Mn and 21% on Ni, and moves the atoms mostly perpendicular to c.", "The displacements are rough, since they rest on long waves that slide layers, chains or molecules past one another.", "The forces are those of its calculated ferromagnetic order at 0 K.", "The remaining notes are on the crystal's structure and ground state.", "The magnetic order is undecided, since the lowest states are too close to rank with confidence.", "The gap depends on the order: in r²SCAN+U+rVV10 and on the same k-points, another state, with opposed spins and no net moment, has a gap that is 0.10 eV wider."]}, "run_times": {"this_property": ["r²SCAN+U+rVV10 single point, 55 runs (spin-polarised): from 7 s (11 atoms, 192 k-points) to 67 s (22 atoms, 96 k-points) on 16 vCPUs, summing to 33 min.", "PBEsol+U single point (11 atoms, 81 k-points, spin-polarised): 8 s on 4 vCPUs (AMD EPYC).", "PBEsol+U relaxation (11 atoms, 81 k-points, spin-polarised, 10 steps): 27 s on 4 vCPUs (AMD EPYC).", "PBEsol+U relaxation (11 atoms, 288 k-points, spin-polarised, 2 steps): 10 s on 16 vCPUs (Intel Xeon).", "PBEsol+U single point with band energies, 3 runs (11 atoms, 288 k-points, spin-polarised): from 7 s (bands at 42 k-points) to 10 s (bands at 37 k-points) on 16 vCPUs (AMD EPYC), summing to 25 s.", "PBEsol+U DFPT permittivity and Born charges with their ground state (11 atoms, 81 k-points, further k-points of its own for the field's response, spin-polarised): 22 s on 16 vCPUs (AMD EPYC).", "phonopy, phonon spectrum and thermal properties from given force constants (11 atoms): 5 s on 4 vCPUs (AMD EPYC).", "phonopy, phonon density of states from given force constants (11 atoms): 3 s on 4 vCPUs (AMD EPYC).", "phonopy, phonon dispersion from given force constants (11 atoms): 1 s on 4 vCPUs (AMD EPYC).", "Together these used 9.0 vCPU-hours."]}}